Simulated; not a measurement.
{"formula": "ScMg2In", "space_group": "Amm2", "property": "Bader charges", "method": {"name": "r²SCAN, with Bader's analysis of the density", "program": "our DFT code", "known_error": "In our tests on over 100 crystals, our DFT code's and VASP's mean charges of an element differed by 0.01 e in the median, and by about 0.3 e at most, in perchlorates, where our DFT code's match a calculation with all the electrons."}, "notes": ["Sites are numbered by element in the order of the structure's list, and are given only where an element's atoms differ by 0.05 e or more.", "A Bader charge is not an oxidation state: in a salt it's usually smaller, and in an alloy it also counts how the atoms share the space.", "Our own script averages the atoms' charges, and gives any maximum of the density on a bond between two like atoms of a non-metal or metalloid to those atoms.", "Electrons between the atoms, as in an electride, count as an atom's unless the density has a maximum there."], "caution": "The crystal's structure or ground state is in some doubt; see the notes after the results.", "structure": {"cell": {"a": 4.74, "b": 7.88, "c": 9.547}, "sites": [["Sc", "4d", 0, 0.2309, 0], ["Mg", "2a", 0, 0, 0.2616], ["Mg", "2b", 0.5, 0, 0.4942], ["Mg", "4e", 0.5, 0.231, 0.7605], ["In", "2a", 0, 0, 0.7292], ["In", "2b", 0.5, 0, 0.032]], "relaxed_in": "r²SCAN", "starting_structure": "a calculated one from the Open Quantum Materials Database"}, "values": {"mean_charges_e": {"Sc": 1.21, "Mg": 0.66, "In": -2.52}, "charges_of_unlike_sites_e": {"Mg1": 0.18, "Mg2": 0.78, "Mg3": 0.83, "In1": -2.62, "In2": -2.42}, "mean_basin_volumes_Å3": {"Sc": 15.1, "Mg": 15.0, "In": 44.1}}, "ground_state": {"method": "r²SCAN", "program": "our DFT code", "energy_above_hull_meV_per_atom": 29, "magnetic_order": "none"}, "notes_on_the_results": {"notes": ["The remaining notes are on the crystal's structure and ground state.", "The crystal's relaxation moved far from the starting structure.", "The crystal lies 29 meV per atom above another structure of this formula, one from Alexandria in space group P4/mmm."]}, "run_times": {"this_property": ["Our DFT code, r²SCAN single point with Bader charges (8 atoms, 512 k-points): 62 s on 4 vCPUs (Intel Xeon)."]}}